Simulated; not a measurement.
{"fragment": "SiHN(C(CH3)(NCH3))(CH3)", "formula": "SiC4H10N2", "face": "NiSi(111)", "about": "Part of a network of reactions for the thermal atomic layer deposition of NiSi on itself. The slab was cut from the crystal at rev-vdW-DF2's lattice (a = 5.156, b = 3.364, c = 5.600 Å), and is 8.2 Å thick, with its lowest 57% of atoms held and Ni and Si outermost. In rev-vdW-DF2 it had the lowest surface energy, by only 1 to 3%, of 39 endings of 9 low-index faces that aren't polar, each in its smallest cell, at chemical potentials midway between those of the film's equilibria with its two neighbouring solids. In rev-vdW-DF2's tests of this slab with Cl, CO and an adatom, a finer k-mesh than the energies' moved an energy of adsorption by up to 0.01 eV (0.8%), a wider cell (where the site was the same) by 0.009 eV (0.7%), and more held layers by 0.03 eV (2.3%), where the percentages are of those energies' mean size.", "method": "Plane-wave PAW DFT. rev-vdW-DF2 made the structures and vibrations, from starts that learned potentials proposed, and r²SCAN+rVV10, optB88-vdW and RPBE are single points on those structures. optB88-vdW is close kin to rev-vdW-DF2, so their agreement shows little, and RPBE has no dispersion, so it binds large fragments too weakly. A star marks what is adsorbed. Each fragment is alone in its cell on a clean face, where a film that grows is crowded and rough. Energies are electronic, with no zero-point energy unless they say so. The slab is Ni42Si48, with its lowest 51 atoms held, in a cell of 1.16 nm² by 27.5 Å, with a dipole correction. Its k-mesh is 2×2 shifted for structures and 3×3 shifted for energies, which are extrapolated from a Gaussian smearing of 0.2 eV. Each energy had a search for lower electronic states. rev-vdW-DF2's also tested for a magnet, and the other methods have spin only where it found one. Free molecules and solids were relaxed in rev-vdW-DF2 too, in cells and meshes of their own, and each method has one cutoff for them and the slab. Atoms count as bonded within 1.22 times the sum of their covalent radii plus 0.1 Å, and hollows of different stacking aren't told apart. Wavenumbers are with the slab held still, so by the reduced mass the stretch of a bond to one of its atoms is too low, by up to about half where that atom is much the lighter.", "search": "The learned potential PET-MAD relaxed 112 starts, which were made by docking it at random sites. It then tried 96 changes to the lowest. Another learned potential relaxed 144 more starts. DFT relaxed 5 of the proposed structures.", "known_errors": ["Against 9 binding energies of H, O and small molecules on Ru, Rh and Ir, derived from measurements, the mean absolute error was 0.33 eV (29% of the mean size) in rev-vdW-DF2, 0.49 (43%) in r²SCAN+rVV10, 0.33 (29%) in optB88-vdW and 0.29 (25%) in RPBE. In rev-vdW-DF2, all of them were too strong. RPBE's error is mostly that of NH₃ and two alkanes, which it binds too weakly or not at all. In rev-vdW-DF2, 7 differences between them of over 0.2 eV (0.61 on average) were 25% off, and 100% had the right sign. So rev-vdW-DF2 missed our pass mark (0.2 eV and 25%, with differences under 50% off and 85% right in sign). Trends between faces are barely tested. No measured case had a halogen, a precursor or a large ligand, or was on Mo or a compound.", "A random 75 early fragments were searched again, about three times as hard and from another seed. In rev-vdW-DF2 that found a state over 0.1 eV lower (3% of a mean formation energy) in 6 of them, by at most 0.8 eV. The larger ones among them had had about 50 to 65 starts on PET-MAD, where later ones have 112."], "first_starts_that_became_something_else_on_PET-MAD": {"SiN(C(CH3)(NCH3))(CH3)* + H*": 12, "[CH3][N]1[SiH]2[N]([CH3])[C]12[CH3]*": 4, "Me-amd* + SiH*": 2, "CH3CNCH3* + SiHNCH3*": 1}, "formation_energy_eV": {"reaction": "4 CH4(g) + 2 NH3(g) + SiH4(g) → SiHN(C(CH3)(NCH3))(CH3)* + 8 H2(g)", "rev-vdW-DF2": 2.08, "r²SCAN+rVV10": 2.36, "optB88-vdW": 2.08, "RPBE": 4.74, "range": "2.66 eV, 94% of their mean size (0.28 eV without RPBE)", "signs": "agree"}, "in_rev-vdW-DF2": {"bonded": "N to 1 Si (×2); C to 1 Si; Si to 1 Ni and 1 Si", "bonds_to_the_slab_Å": {"N5–Si(s)": [1.77], "C6–Si(s)": [2.02], "N11–Si(s)": [1.94], "Si16–Ni(s)": [2.23], "Si16–Si(s)": [2.32]}, "own_bonds_Å": {"C1–N5": 1.47, "N5–C6": 1.45, "C6–C7": 1.52, "C6–N11": 1.58, "N11–C12": 1.49, "N11–Si16": 1.91, "Si16–H17": 1.5}, "bader_charge_e": -1.39, "bader_charges_e": {"C1": 0.34, "N5": -1.39, "C6": 0.03, "C7": 0.01, "N11": -1.48, "C12": 0.26, "Si16": 1.35}, "work_function_eV": {"clean": 4.92, "with_it": 3.99}, "d_band_centre_of_the_bonded_atoms_when_clean_eV": -1.9, "largest_move_of_a_slab_atom_Å": 1.09, "poses_and_their_eV_above_it_on_the_structures_mesh": [["N to 1 Si (×2); C to 1 Si; Si to 1 Ni and 1 Si", 0.0], ["N to 1 Si; Si to 1 Ni and 2 Si", 0.05], ["N to 1 Si; Si to 1 Ni and 3 Si", 0.34]], "structure_Å": "C1 0.00 0.00 2.77; H2 0.40 0.64 3.57; H3 0.71 -0.82 2.61; H4 -0.95 -0.45 3.12; N5 -0.16 0.72 1.50; C6 -0.96 1.93 1.44; C7 -1.91 2.04 2.63; H8 -1.40 2.10 3.60; H9 -2.57 1.15 2.64; H10 -2.56 2.92 2.53; N11 -0.07 3.23 1.35; C12 0.86 3.37 2.50; H13 1.46 4.28 2.38; H14 0.29 3.45 3.44; H15 1.54 2.51 2.54; Si16 -1.23 4.73 1.12; H17 -1.41 5.14 2.56; Si(s) 0.59 0.06 0.03; Si(s) -1.96 2.08 -0.30; Si(s) 0.94 3.18 -0.31; Ni(s) -2.81 4.50 -0.43; Si(s) -0.28 6.25 -0.35"}, "notes_on_the_results": {"doubts": ["It moves an atom of the slab by 1.09 Å, so it doesn't simply lie on the face as that was cut."]}, "run_times": ["a search for a fragment's poses with the learned potential PET-MAD (107 atoms): 891 s on 16 vCPUs (AMD EPYC).", "relaxations with a learned potential, and not DFT (107 atoms): 28 s on one shared H100.", "rev-vdW-DF2 relaxation of a slab, 6 runs (90 to 107 atoms): 40 to 543 s each on 16 vCPUs (AMD EPYC, Intel Xeon).", "rev-vdW-DF2 single point on a slab, with a search for lower electronic states, 4 runs (90 to 107 atoms): 25 to 859 s each on 16 vCPUs (AMD EPYC, Intel Xeon).", "r²SCAN+rVV10 single point on a slab, with a search for lower electronic states, 2 runs (90 to 107 atoms): 164 to 171 s each on 16 vCPUs (AMD EPYC).", "optB88-vdW single point on a slab, with a search for lower electronic states, 2 runs (90 to 107 atoms): 38 to 63 s each on 16 vCPUs (AMD EPYC).", "RPBE single point on a slab, with a search for lower electronic states, 2 runs (90 to 107 atoms): 40 to 131 s each on 16 vCPUs (AMD EPYC, Intel Xeon).", "rev-vdW-DF2 force constants of an adsorbate by finite differences in the DFT code, 3 runs (107 atoms): 482 to 710 s each on 16 vCPUs (AMD EPYC)."]}